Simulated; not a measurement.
{"formula": "In0.246Ga0.754P", "space_group": "F-43m", "property": "random alloy", "of": {"alloy": "In1-xGaxP", "x": 0.754}, "method": {"name": "r²SCAN+rVV10 on a special quasirandom cell of 130 atoms, at 0 K and without the entropy of mixing; the gap is HSE06's without spin–orbit coupling, self-consistent on one k-point, plus what a dense mesh adds in the end members, and with degenerate band edges averaged", "program": "The DFT code, and icet 4.0 for the arrangement", "known_error": "In our tests on 14 alloys of tetrahedral semiconductors, the gap (with spin–orbit coupling, where that was calculated) was on average 0.2 eV narrower than the measured one (mostly at low temperature); outside the nitrides the bowing was on average 0.1 eV off, and usually too small; and six alloys' interaction parameters lay on average 0.03 eV from those fitted to phase diagrams, usually above."}, "notes": ["A point with no name holds a band edge of an end member, and in the alloy may lie on a valley's slope.", "The gap with spin–orbit coupling is HSE06's, less the 0.03 eV that the coupling takes from the end members' gaps in r²SCAN+rVV10, in proportion.", "The distances are means over each shared site's 4 nearest atoms.", "Our list of phases has no other structure of this formula, so none was compared.", "Coordinates of k are in the reciprocal axes of the conventional cell."], "structure": {"cell": {"a": 5.545}, "sites": [[{"In": 0.246, "Ga": 0.754}, "4a", 0, 0, 0], ["P", "4c", 0.25, 0.25, 0.25]], "relaxed_in": "r²SCAN+rVV10", "starting_structure": "one between the relaxed InP and GaP, both begun in the structure of InP, which is a measured one from the Crystallography Open Database"}, "values": {"band_gap_eV": 2.27, "band_gap_with_spin_orbit_eV": 2.24, "gap_type": "indirect", "valence_top_at": "Γ", "conduction_bottom_at": "near k = (0.85, 0, 0)", "least_direct_gap_eV": 2.35, "gaps_to_the_conduction_edge_at_other_points_eV": {"L": 2.4, "near k = (0.39, 0.39, 0.39)": 2.46}, "bowing_at_this_x_eV": 0.12, "end_members_gaps_in_this_structure_eV": {"InP": 1.42, "GaP": 2.25}, "mixing_energy_meV_per_atom": 17.6, "interaction_parameter_eV_per_shared_site": 0.19, "formation_energy_eV_per_atom": -0.457, "density_g_per_cm3": 4.35, "volume_Å3_per_atom": 21.32, "volume_above_vegards_law_percent": -0.1, "mean_nearest_neighbour_distances_Å": {"In–P": 2.51, "Ga–P": 2.37}}, "ground_state": {"method": "r²SCAN+rVV10", "program": "dft", "energy_above_hull_meV_per_atom": 18}, "notes_on_the_results": {"notes": ["The bowing is of the gap from Γ to near k = (0.85, 0, 0), which is 2.45 eV in InP and 2.25 in GaP.", "The structure is the supercell's average, in InP's symmetry, and the atoms lie up to 0.21 Å from its sites. A learned potential took the relaxation's first steps, and DFT finished it.", "The formation energy is relative to α-Ga, fcc In and black P (measured enthalpies start from red P or else from white P, which lies higher)."]}, "run_times": {"this_property": ["r²SCAN+rVV10 single point, 6 runs (2 atoms): from 2 s (9×9×9 k-mesh) to 16 s (520 k-points) on 4 vCPUs, summing to 41 s.", "r²SCAN+rVV10 relaxation, 2 runs (2 atoms, 6×6×6 k-mesh, 4 steps): 4 to 5 s each on 4 vCPUs.", "r²SCAN+rVV10 relaxation (130 atoms, 2×2×2 k-mesh, 4 steps): 11 min on 16 vCPUs (AMD EPYC).", "r²SCAN+rVV10 single point with band energies, 7 runs (2 atoms): from 2 s (6×6×6 k-mesh, bands at 45 k-points) to 9 s (65 k-points, bands at 5 k-points) on 4 vCPUs, summing to 29 s.", "r²SCAN+rVV10 single point with band energies (130 atoms, 1 k-point, bands at 16 k-points): 41 min on 16 vCPUs (AMD EPYC).", "The learned potential PET-MAD, relaxations of the shaken end members, with the choice of their supercell (130 atoms): 2.2 min on 4 vCPUs (AMD EPYC).", "HSE06 single point with band energies, 4 runs (2 atoms, bands at 5 k-points): from 7 s (6×6×6 k-mesh) to 34 s (7×7×7 k-mesh) on 16 vCPUs (AMD EPYC), summing to 81 s.", "icet and the learned potential PET-MAD, search for a special quasirandom structure, and its relaxation to start DFT from (130 atoms): 57 s on 4 vCPUs (AMD EPYC).", "r²SCAN+rVV10+SOC single point with band energies, 2 runs (2 atoms, 65 k-points, bands at 5 k-points): 17 to 19 s each on 4 vCPUs (Intel Xeon).", "HSE06 single point with unfolded bands (130 atoms, 1 k-point, bands at 5 k-points): 35 min on 32 vCPUs (AMD EPYC).", "Together these used 33 vCPU-hours.", "Its runs, timed or not, include those on its pure end members."]}}